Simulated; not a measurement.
{"material": "amorphous SiO₂/largely crystalline HfO₂ with an oxide layer of B", "family": "dipole layers between amorphous silica and largely crystalline hafnia", "design": {"dopant": "B", "codopant": null, "share": 50}, "added_cations_1e14_per_cm2": {"B": 7.26}, "method": "Learned potentials made this structure. NEP89 quenched the two films, and PET-MAD relaxed them, and then, with every mass set to 25 u, melted the middle of the stack at 5000 K, held it at 3200 K for 4.5 ps, cooled it to 1400 K in 9 ps and then to 100 K, and relaxed it. r²SCAN at 500 eV (PAW, Γ point, dipole correction) then relaxed it for up to 12 steps, towards 0.12 eV/Å. Atoms tagged 0 stayed where the potentials put them, and those tagged 2 moved as one body. A threshold shift is the vacuum step of a blank, which is the same stack with a layer of HfO₂, less this stack's.", "check_against_measurements": "This method missed its check: for six elements, differences between mean shifts were 0.32 V off, where 0.25 was allowed and predicting no change gives 0.44. That supports a large change's direction, and not its size. The other quantities are unchecked. No measured shift was compared for B.", "limits": "There is no silicon channel, gate metal or fixed charge, and the layer was put at the interface by hand. The potentials have no explicit long-range electrostatics. PET-MAD's energies favour large dipoles more than r²SCAN's do, so it probably exaggerates differences between layers. The slab's free faces can set its gap.", "note": "This is one small glass. Its step scatters by about 0.8 V from glass to glass, so only the mean of many is a prediction. A state's shares are as the DFT code divides it among the atoms, and another division would give other shares.", "caution": "Some of these results are doubtful; see the notes after them.", "zero_of_the_shifts": "The blank only adds HfO₂ to HfO₂, which should shift nothing, yet its vacuum step lies 0.26 ± 0.05 V from that of the stack with no layer, for an unknown cause. So the zero of these shifts is unsure by about that much, and those from the blank were mostly more negative than the measured ones. This layer's mean shift is negative from the blank and positive from the stack with no layer, so the calculation doesn't show which way it moves a threshold.", "threshold_shift_of_all_cells_V": {"mean": -0.07, "standard_error": 0.08, "cells": 127, "mean_from_the_stack_with_no_layer": 0.189}, "r2SCAN": {"vacuum_step_hafnia_less_silica_eV": -2.036, "slab_gap_eV": 3.656, "highest_filled_state_shares": {"O": 0.93, "Si": 0.07, "Hf": 0.0, "B": 0.0}, "lowest_empty_state_shares": {"O": 0.38, "Si": 0.0, "Hf": 0.61, "B": 0.01}, "threshold_shift_V": 1.029, "largest_force_left_eV_per_angstrom": 0.385, "dopants": {"B": {"effective_coordination_number": 2.93, "oxygen_bond_angstrom": 1.366, "share_of_its_oxygens_on_Si": 0.32, "share_of_its_oxygens_on_Hf": 0.64}}, "Si_O_Si_bridges": 42, "oxygens_on_one_Si": 11, "O_O_bonds": 0}, "structure_from_the_learned_potentials": {"cell_angstrom": [10.5, 10.5, 29.0], "elements": "O Si O Si O O O O O O Si O Si O O O O Si O Si O O O Si O O Si O O O O Si Si Si O O Si O Si O O O O O O O Si Si Si O Si O Si Si O Si O O O O Si O Si Si O O O O O O Si O O Hf O O Hf Hf Hf Hf O Hf O O Hf O Hf Hf Hf Hf O Hf O O O Hf O O Hf Hf O O O O O O O O O O O Hf Hf O O O O O Hf O Hf Hf O Hf Hf O O O Hf O O O O O O O Hf O O O O O O O O B O O B B O O O O O O B B O B B O B O", "tags": "01110011101001001010010001100110000011100011000111010000011110111111101121121222211212222111122112211222212212121121222121121112222112111112121111111111111111111111", "positions_angstrom": [[3.092, 1.121, 7.79], [1.198, 8.34, 9.463], [3.785, 2.196, 11.96], [5.693, 7.694, 10.651], [2.183, 6.984, 5.999], [3.866, 6.94, 8.04], [2.017, 1.799, 10.085], [10.09, 8.399, 9.732], [2.71, 10.367, 11.815], [9.058, 6.115, 8.708], [3.064, 8.806, 11.787], [5.565, 9.463, 7.632], [1.804, 0.98, 8.756], [0.234, 6.018, 10.74], [3.583, 2.873, 5.976], [0.832, 9.074, 6.638], [0.507, 3.668, 8.182], [8.568, 6.41, 7.198], [1.922, 8.008, 10.907], [7.041, 9.083, 8.194], [3.903, 4.361, 8.273], [7.894, 9.556, 12.047], [1.005, 6.893, 8.311], [4.42, 4.039, 6.759], [9.868, 6.897, 6.309], [5.274, 6.244, 9.996], [10.451, 2.792, 11.774], [9.535, 0.22, 5.63], [8.294, 2.97, 8.259], [0.922, 1.617, 12.378], [4.377, 8.583, 10.891], [8.001, 0.454, 6.162], [0.483, 0.132, 6.364], [3.167, 1.306, 6.185], [6.786, 10.088, 5.424], [8.024, 4.979, 6.575], [1.604, 5.391, 11.275], [6.328, 2.956, 12.895], [7.85, 2.61, 13.437], [7.524, 7.674, 7.44], [7.779, 2.079, 5.984], [0.487, 0.898, 7.811], [6.736, 8.59, 9.716], [8.508, 7.023, 11.225], [7.997, 10.326, 7.692], [5.934, 3.531, 6.966], [3.774, 6.914, 6.395], [9.789, 3.048, 8.844], [2.377, 1.405, 11.63], [3.234, 8.44, 13.355], [7.532, 3.424, 6.908], [7.957, 0.996, 13.319], [3.947, 5.738, 9.146], [5.308, 9.598, 6.035], [4.627, 8.132, 5.684], [0.841, 7.464, 6.787], [4.285, 0.281, 5.618], [9.752, 2.431, 10.327], [6.307, 7.51, 12.16], [1.809, 9.806, 9.125], [8.928, 8.172, 15.31], [4.343, 5.45, 5.931], [9.573, 6.87, 10.05], [5.168, 1.787, 12.715], [9.162, 3.203, 12.676], [2.256, 5.901, 12.646], [1.088, 3.905, 11.618], [2.753, 5.484, 10.169], [5.997, 0.539, 12.025], [1.712, 0.873, 5.553], [7.861, 7.963, 12.361], [7.463, 8.252, 15.972], [3.636, 3.123, 21.569], [5.799, 8.629, 16.836], [2.306, 1.428, 19.943], [8.836, 8.37, 23.523], [1.027, 6.154, 16.519], [10.133, 3.118, 23.152], [2.222, 8.371, 22.051], [4.885, 3.119, 23.153], [6.357, 10.119, 21.761], [6.307, 1.398, 17.706], [6.822, 9.99, 18.196], [8.885, 6.618, 21.566], [8.401, 10.091, 19.472], [8.836, 1.372, 23.523], [10.133, 6.618, 23.151], [10.134, 10.118, 23.152], [7.47, 1.369, 22.048], [3.931, 4.33, 16.224], [2.702, 8.344, 19.867], [3.62, 3.025, 19.425], [8.084, 1.386, 16.583], [8.885, 10.118, 21.566], [3.587, 8.372, 23.527], [6.489, 5.308, 18.308], [9.691, 1.08, 18.733], [3.587, 4.875, 23.527], [2.221, 4.872, 22.052], [3.639, 6.566, 19.231], [5.634, 5.136, 16.553], [0.777, 4.869, 23.574], [3.587, 1.372, 23.526], [8.837, 4.87, 23.524], [1.108, 6.621, 21.763], [2.942, 6.042, 17.425], [8.887, 3.119, 21.565], [6.03, 8.368, 23.571], [9.305, 3.39, 16.95], [6.358, 3.118, 21.763], [0.474, 1.877, 16.224], [4.884, 10.118, 23.153], [10.375, 0.179, 17.063], [7.702, 8.27, 20.032], [6.029, 1.368, 23.574], [8.044, 6.447, 17.886], [1.108, 3.119, 21.764], [1.108, 10.121, 21.763], [7.471, 4.869, 22.048], [7.519, 1.441, 19.928], [2.22, 1.37, 22.052], [9.126, 7.015, 19.315], [9.745, 8.878, 18.553], [7.47, 8.369, 22.048], [3.243, 10.268, 19.393], [2.196, 4.866, 19.858], [4.773, 4.796, 19.429], [3.636, 10.12, 21.568], [4.884, 6.618, 23.152], [6.357, 6.618, 21.761], [3.636, 6.622, 21.567], [7.912, 4.885, 19.924], [9.902, 7.058, 15.973], [0.779, 8.369, 23.575], [7.0, 3.277, 18.172], [3.904, 9.402, 17.597], [8.752, 3.042, 19.325], [3.048, 3.24, 17.631], [0.1, 3.85, 19.318], [0.779, 1.368, 23.576], [3.365, 4.608, 14.352], [6.029, 4.868, 23.574], [5.347, 7.218, 18.399], [2.022, 6.464, 14.887], [0.485, 6.113, 18.714], [3.511, 8.578, 14.692], [4.692, 1.29, 19.029], [8.012, 3.143, 14.96], [8.417, 2.617, 16.145], [7.267, 0.176, 12.451], [4.638, 1.253, 14.156], [2.578, 9.274, 15.533], [4.643, 8.143, 15.276], [5.574, 0.206, 16.101], [9.692, 9.588, 15.59], [8.637, 7.754, 13.754], [2.772, 9.596, 16.832], [0.138, 3.156, 16.474], [0.912, 4.234, 16.239], [0.901, 4.904, 19.291], [2.563, 5.634, 13.94], [1.8, 10.182, 17.635], [5.076, 1.287, 15.428], [5.114, 2.444, 16.178]]}, "structure_after_r2SCAN": {"cell_angstrom": [10.5, 10.5, 29.0], "elements": "O Si O Si O O O O O O Si O Si O O O O Si O Si O O O Si O O Si O O O O Si Si Si O O Si O Si O O O O O O O Si Si Si O Si O Si Si O Si O O O O Si O Si Si O O O O O O Si O O Hf O O Hf Hf Hf Hf O Hf O O Hf O Hf Hf Hf Hf O Hf O O O Hf O O Hf Hf O O O O O O O O O O O Hf Hf O O O O O Hf O Hf Hf O Hf Hf O O O Hf O O O O O O O Hf O O O O O O O O B O O B B O O O O O O B B O B B O B O", "tags": "01110011101001001010010001100110000011100011000111010000011110111111101121121222211212222111122112211222212212121121222121121112222112111112121111111111111111111111", "positions_angstrom": [[3.092, 1.121, 7.79], [1.166, 8.336, 9.438], [3.774, 2.121, 11.929], [5.647, 7.703, 10.626], [2.183, 6.984, 5.999], [3.866, 6.94, 8.04], [1.985, 1.78, 10.096], [10.057, 8.386, 9.727], [2.643, 10.324, 11.833], [9.058, 6.115, 8.708], [2.988, 8.761, 11.785], [5.565, 9.463, 7.632], [1.804, 0.98, 8.756], [0.203, 5.971, 10.686], [3.583, 2.873, 5.976], [0.832, 9.074, 6.638], [0.505, 3.677, 8.212], [8.568, 6.41, 7.198], [1.868, 7.981, 10.881], [7.041, 9.083, 8.194], [3.903, 4.361, 8.273], [7.932, 9.462, 12.052], [1.005, 6.893, 8.311], [4.42, 4.039, 6.759], [9.868, 6.897, 6.309], [5.277, 6.242, 9.975], [10.432, 2.801, 11.796], [9.535, 0.22, 5.63], [8.294, 2.97, 8.259], [0.9, 1.618, 12.396], [4.318, 8.564, 10.901], [8.001, 0.454, 6.162], [0.483, 0.132, 6.364], [3.167, 1.306, 6.185], [6.786, 10.088, 5.424], [8.024, 4.979, 6.575], [1.574, 5.386, 11.241], [6.279, 2.88, 12.767], [7.793, 2.572, 13.343], [7.524, 7.674, 7.44], [7.779, 2.079, 5.984], [0.487, 0.898, 7.811], [6.708, 8.597, 9.715], [8.49, 6.96, 11.238], [7.997, 10.326, 7.692], [5.934, 3.531, 6.966], [3.774, 6.914, 6.395], [9.776, 3.072, 8.865], [2.338, 1.365, 11.632], [3.102, 8.356, 13.349], [7.532, 3.424, 6.908], [7.973, 0.972, 13.183], [3.947, 5.738, 9.146], [5.308, 9.598, 6.035], [4.627, 8.132, 5.684], [0.841, 7.464, 6.787], [4.285, 0.281, 5.618], [9.723, 2.458, 10.351], [6.247, 7.482, 12.126], [1.795, 9.8, 9.125], [8.47, 8.072, 15.347], [4.343, 5.45, 5.931], [9.546, 6.86, 10.052], [5.193, 1.654, 12.567], [9.145, 3.224, 12.707], [2.126, 5.95, 12.638], [1.081, 3.897, 11.622], [2.771, 5.488, 10.194], [6.069, 0.482, 11.815], [1.712, 0.873, 5.553], [7.799, 7.879, 12.356], [6.954, 8.28, 15.803], [2.933, 2.891, 21.536], [5.364, 8.214, 16.913], [1.61, 1.145, 19.896], [8.134, 8.137, 23.491], [0.402, 5.916, 16.463], [9.431, 2.886, 23.119], [1.519, 8.139, 22.018], [4.183, 2.887, 23.121], [5.654, 9.887, 21.729], [5.595, 1.128, 17.661], [6.186, 9.752, 18.172], [8.183, 6.386, 21.533], [7.747, 9.879, 19.45], [8.134, 1.139, 23.491], [9.43, 6.386, 23.119], [9.432, 9.886, 23.12], [6.768, 1.137, 22.015], [3.372, 3.924, 16.127], [1.98, 8.119, 19.847], [2.871, 2.783, 19.388], [7.226, 1.312, 16.445], [8.183, 9.886, 21.534], [2.885, 8.14, 23.494], [5.702, 5.053, 18.358], [8.976, 0.866, 18.677], [2.884, 4.643, 23.495], [1.518, 4.64, 22.019], [2.875, 6.332, 19.22], [4.955, 4.891, 16.563], [0.075, 4.637, 23.541], [2.884, 1.14, 23.494], [8.134, 4.638, 23.492], [0.406, 6.389, 21.73], [2.212, 5.86, 17.404], [8.184, 2.887, 21.533], [5.327, 8.136, 23.539], [8.601, 3.141, 17.082], [5.656, 2.886, 21.73], [-0.171, 1.656, 16.387], [4.182, 9.886, 23.12], [9.921, -0.122, 17.181], [7.047, 8.053, 20.006], [5.326, 1.136, 23.542], [7.0, 6.524, 17.802], [0.405, 2.887, 21.732], [0.405, 9.889, 21.731], [6.769, 4.637, 22.016], [6.836, 1.192, 19.916], [1.518, 1.138, 22.02], [8.329, 6.759, 19.157], [9.125, 8.698, 18.527], [6.768, 8.137, 22.016], [2.64, 10.014, 19.378], [1.458, 4.619, 19.824], [4.025, 4.538, 19.454], [2.933, 9.888, 21.536], [4.182, 6.386, 23.119], [5.654, 6.386, 21.729], [2.934, 6.39, 21.535], [7.33, 4.769, 19.767], [9.273, 6.959, 16.229], [0.076, 8.137, 23.543], [6.212, 3.026, 18.239], [3.448, 9.1, 17.652], [8.054, 2.779, 19.252], [2.389, 3.021, 17.574], [-0.562, 3.499, 19.309], [0.076, 1.136, 23.543], [2.637, 4.473, 14.429], [5.326, 4.636, 23.541], [4.604, 6.927, 18.512], [1.212, 6.319, 14.75], [-0.316, 5.792, 18.69], [3.218, 8.38, 14.708], [4.0, 1.091, 19.013], [7.801, 3.046, 14.894], [7.796, 2.464, 16.11], [7.306, 0.12, 12.337], [4.746, 0.935, 13.949], [2.275, 9.117, 15.489], [4.179, 7.737, 15.392], [4.909, -0.104, 16.083], [9.278, 9.462, 15.616], [8.44, 7.581, 13.799], [2.402, 9.357, 16.804], [-0.544, 2.925, 16.585], [0.155, 4.015, 16.247], [0.153, 4.615, 19.263], [1.994, 5.576, 13.925], [1.367, 9.934, 17.571], [4.681, 0.956, 15.275], [4.455, 2.136, 16.005]]}, "notes_on_the_results": {"known_limit": "The melt's height was fixed by an assumed volume for each oxide, mostly near its crystal's, so the added thickness largely repeats that input, and says little about which volumes suit a glass. Also, the blank's own HfO₂ opens about two Si–O–Si bridges a cell, and leaves about four more oxygens on one Si, so a gain in bridges against the blank needn't mean that a layer makes any. "}, "run_times": ["melt and quench of 2 cells with the learned potential PET-MAD, 64 runs (164 atoms): 2,351 to 4,803 s each on 4 vCPUs (AMD EPYC, Intel Xeon).", "r²SCAN relaxation, 128 runs (164 atoms): 96 to 655 s each on 16 vCPUs (AMD EPYC, Intel Xeon).", "HSE06 single point, 4 runs (164 atoms): 414 to 902 s each on 16 vCPUs (AMD EPYC, Intel Xeon)."]}